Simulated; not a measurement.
{"formula": "BaCa6O(PO4)4", "space_group": "R-3m", "property": "band gap", "method": {"name": "HSE06, without phonons or spin–orbit coupling, but for the values that name the coupling", "program": "dft"}, "notes": ["Coordinates of k are in the reciprocal axes of the conventional cell.", "The remaining notes are on the crystal's structure and ground state.", "A measured crystal that otherwise matches it is reported with a distortion to a lower symmetry, which the calculated one lacks."], "values": {"band_gap_eV": 6.06, "gap_type": "direct", "valence_top_at": "Γ", "conduction_bottom_at": "Γ", "least_direct_gap_eV": 6.06, "band_gap_with_spin_orbit_eV": 6.06}, "structure": {"cell": {"a": 7.094, "c": 25.054}, "sites": [["Ba", "3a", 0, 0, 0], ["Ca", "18h", 0.1553, 0.8447, 0.4361], ["P", "6c", 0, 0, 0.1334], ["P", "6c", 0, 0, 0.317], ["O", "3b", 0, 0, 0.5], ["O", "6c", 0, 0, 0.1951], ["O", "6c", 0, 0, 0.3792], ["O", "18h", 0.1174, 0.8826, 0.7048], ["O", "18h", 0.1187, 0.8813, 0.1146]], "relaxed_in": "r²SCAN", "starting_structure": "a measured one from the Crystallography Open Database"}, "ground_state": {"method": "r²SCAN", "program": "dft", "energy_above_hull_meV_per_atom": 0, "band_gap_eV": 4.99, "magnetic_order": "none"}, "notes_on_the_results": {"notes": ["The valence bands are as high at the zone-boundary point k = (0, 0.5, 1), to within 0.01 eV.", "Spin–orbit coupling doesn't change the gap in r²SCAN on this structure, and so is taken not to change HSE06's.", "The remaining notes are on the crystal's structure and ground state.", "The crystal's relaxation began in space group C2/m with 28 atoms in the primitive cell, and ended within 0.03 Å of the higher symmetry of space group R-3m."], "on_the_method": {"known_error": "In our tests on 19 crystals other than halides to which it gave over 6 eV, HSE06 missed the measured gap, mostly an edge of absorption, by 0.65 eV on average, and was usually too narrow."}}, "run_times": {"this_property": ["HSE06 single point with band energies (28 atoms, 16 k-points, bands at 1 k-point): 27 s on 16 vCPUs (AMD EPYC).", "r²SCAN+SOC single point with band energies (28 atoms, 30 k-points, with a search for the band edges over many further k-points): 41 s on 16 vCPUs (AMD EPYC).", "Together these used 18 vCPU-minutes.", "Of these, the runs added for a study of the band edges with spin–orbit coupling (methods run: r²SCAN+SOC) used 11 vCPU-minutes.", "A calculation may also rest on runs that weren't added for it."]}}